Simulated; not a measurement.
{"formula": "Ra3Ti3O8", "space_group": "P-1", "property": "Bader charges", "method": {"name": "r²SCAN+U (U = 1.4 eV on Ti), with Bader's analysis of the density", "program": "our DFT code", "known_error": "In our tests on over 100 crystals, our DFT code's and VASP's mean charges of an element differed by 0.01 e in the median, and by about 0.3 e at most, in perchlorates, where our DFT code's match a calculation with all the electrons."}, "notes": ["Sites are numbered by element in the order of the structure's list, and are given only where an element's atoms differ by 0.05 e or more.", "A Bader charge is not an oxidation state: in a salt it's usually smaller, and in an alloy it also counts how the atoms share the space.", "Our own script averages the atoms' charges, and gives any maximum of the density on a bond between two like atoms of a non-metal or metalloid to those atoms.", "The values leave out spin–orbit coupling.", "The remaining notes are on the crystal's structure and ground state.", "Nearly all the compounds of Ra from which the hull is built are copies of like elements' compounds, so a missing competing phase is likelier than usual.", "r²SCAN+U can choose the wrong magnetic order, or give one to a crystal that really has none.", "A U can give moments to a compound with one d electron that really has none, as it does the metal SrVO₃, and VO₂, whose ions really pair.", "With a U, an order of the d orbitals can distort a crystal far more than it really does."], "caution": "The crystal's structure or ground state is in some doubt; see the notes after the results.", "values": {"mean_charges_e": {"Ra": 1.55, "Ti": 2.07, "O": -1.36}, "charges_of_unlike_sites_e": {"O1": -1.39, "O2": -1.37, "O3": -1.37, "O4": -1.32, "O5": -1.35}, "mean_basin_volumes_Å3": {"Ra": 24.6, "Ti": 9.6, "O": 13.2}}, "structure": {"cell": {"a": 5.703, "b": 5.847, "c": 7.112, "alpha": 87.03, "beta": 89.11, "gamma": 61.46}, "sites": [["Ra", "1a", 0, 0, 0], ["Ra", "2i", 0.3375, 0.3263, 0.6712], ["Ti", "1b", 0, 0, 0.5], ["Ti", "2i", 0.3175, 0.3681, 0.1868], ["O", "1c", 0, 0.5, 0], ["O", "1e", 0.5, 0.5, 0], ["O", "2i", 0.1639, 0.1665, 0.3291], ["O", "2i", 0.1679, 0.6598, 0.3315], ["O", "2i", 0.3541, 0.8277, 0.6787]], "relaxed_in": "r²SCAN+U (U = 1.4 eV on Ti)", "starting_structure": "a guess, made by putting other elements into another crystal's structure, with its cell estimated from like compounds, by learned potentials and a fit to DFT's volumes"}, "ground_state": {"method": "r²SCAN+U", "program": "our DFT code", "energy_above_hull_meV_per_atom": 35, "magnetic_order": "antiferromagnetic"}, "notes_on_the_results": {"notes": ["The remaining notes are on the crystal's structure and ground state.", "The crystal's relaxation began in space group C2/m with 14 atoms in the primitive cell, and didn't keep that symmetry.", "The lowest calculated mixture of competing phases rests on the fitted energy of Ti, with which that metal's compounds are usually off by 0.1 eV for each of its atoms, and seldom by over 0.3. Alloys and other metal-rich compounds of Ti are left out in r²SCAN+U, and one of them might lower the mixture.", "Against the structure on which the magnetic orders were first compared, the lowest one's relaxation strains the crystal by up to 1.2% and shifts atoms by up to 0.07 Å."]}, "run_times": {"this_property": ["Our DFT code, r²SCAN+U single point with Bader charges (28 atoms, 240 k-points, spin-polarised): 6.1 min on 16 vCPUs (Intel Xeon)."]}}